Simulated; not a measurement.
{"formula": "MoFeNiIr", "space_group": "I-4m2", "property": "relaxed structure and formation energy", "method": {"name": "r²SCAN", "program": "dft", "known_error": "On magnetic metals in our tests, it missed measured formation enthalpies by 0.08 eV per atom and volumes by 2% on average. Its competing phases and elements may have used any of our builds. Put on one zero, their energies agreed within 0.13 meV per atom in nine of ten, but about one magnetic run in fifty ended in another state."}, "notes": ["A learned potential took the relaxation's first steps, and DFT finished it. No distortion of lower symmetry was looked for, except any that an order of spins or orbitals brings, so the crystal may be unstable against one.", "The values with spin–orbit coupling rest on a further run, with no atom moved and the spins started along c. All the others leave it out.", "The hull is built from a list of measured and predicted phases of these elements, in the same method. Most of those were relaxed by a learned potential and then loosely by DFT, which in a few left the potential's cell as it was.", "In our tests the cohesive energies of 22 transition metals missed by 0.4 eV per atom on average, and a compound carries its elements' errors in proportion.", "The states at the Fermi level are averaged over about 0.1 eV.", "Our list of phases has no other structure of this formula, so none was compared.", "r²SCAN puts the magnetic metals Cr, Fe and Co too low in energy beside many of their compounds, so one that has been made can seem unstable, most of all where that element is among its competing phases. In our tests, the formation energies of CoSb, Co₂P, Zr₂Co, HfCo₂, FeGe, FeSi and Cr₃Si lay about 0.1 to 0.2 eV per atom above measured ones, but those of Pt's alloys with Cr or Fe (CrPt₃, FePt, FePt₃ and Fe₃Pt) lay about as far below.", "r²SCAN can give a metal moments that are too large, or that the real one lacks, and can choose the wrong order."], "structure": {"cell": {"a": 3.722, "c": 7.52}, "sites": [["Mo", "2a", 0, 0, 0], ["Fe", "2b", 0, 0, 0.5], ["Ni", "2c", 0, 0.5, 0.25], ["Ir", "2d", 0, 0.5, 0.75]], "relaxed_in": "r²SCAN", "before_relaxation": {"source": "a calculated one from the Alexandria database", "space_group": "I-4m2", "cell": {"a": 3.729, "c": 7.601}, "sites": [["Mo", "2a", 0, 0, 0], ["Fe", "2b", 0, 0, 0.5], ["Ni", "2c", 0, 0.5, 0.25], ["Ir", "2d", 0, 0.5, 0.75]]}}, "values": {"formation_energy_eV_per_atom": -0.135, "energy_above_hull_meV_per_atom": 87, "cohesive_energy_eV_per_atom": 5.65, "band_gap_eV": 0.0, "states_at_fermi_level_per_eV_per_atom": 0.56, "unenhanced_sommerfeld_coefficient_mJ_per_K2_per_mol_of_atoms": 1.32, "density_g_per_cm3": 12.84, "volume_Å3_per_atom": 13.02, "magnetic_order": "ferromagnetic", "kind_of_order_is_decided_in_this_method": true, "net_moment_μB_per_formula_unit": 2.7, "formation_energy_with_spin_orbit_eV_per_atom": -0.136, "band_gap_with_spin_orbit_eV": 0.0, "states_at_fermi_level_with_spin_orbit_per_eV_per_atom": 0.56, "dimensions_of_bonding": 3, "is_polar": false, "nearest_neighbours_Å": {"Mo–Fe": 2.63, "Ni–Ir": 2.63}, "neighbours": {"Mo": "4 Fe at 2.63 Å, 4 Ni at 2.65 Å and 4 Ir at 2.65 Å [cuboctahedron]", "Fe": "4 Mo at 2.63 Å, 4 Ni at 2.65 Å and 4 Ir at 2.65 Å [cuboctahedron]", "Ni": "4 Ir at 2.63 Å, 4 Mo at 2.65 Å and 4 Fe at 2.65 Å [cuboctahedron]", "Ir": "4 Ni at 2.63 Å, 4 Mo at 2.65 Å and 4 Fe at 2.65 Å [cuboctahedron]"}, "shortest_distances_of_other_pairs_Å": {"Mo–Mo": 3.72, "Fe–Fe": 3.72, "Ni–Ni": 3.72, "Ir–Ir": 3.72}, "lowest_mixture_of_other_formulas": [{"formula": "FeNi", "space_group": "P4/mmm", "share_of_atoms": 0.5, "formation_energy_eV_per_atom": -0.105, "structure_is_from": "the Materials Project"}, {"formula": "MoIr", "space_group": "Pmma", "share_of_atoms": 0.5, "formation_energy_eV_per_atom": -0.34, "structure_is_from": "the Materials Project"}], "energy_above_that_mixture_meV_per_atom": 87}, "notes_on_the_results": {"notes": ["The formation energy is relative to bcc Mo, ferromagnetic bcc Fe, ferromagnetic fcc Ni and fcc Ir."]}, "run_times": {"relaxation_and_ground_state": ["The learned potential PET-OMat, first guess at the structure, which DFT may not use (4 atoms): 11 s on 4 vCPUs (AMD EPYC).", "r²SCAN single point, 7 runs: from 6 s (4 atoms, 864 k-points, light settings) to 53 s (8 atoms, 968 k-points, spin-polarised) on 4 vCPUs (AMD EPYC), summing to 2.2 min.", "r²SCAN single point, 6 runs (spin-polarised): from 17 s (8 atoms, 512 k-points, light settings) to 44 s (16 atoms, 480 k-points) on 16 vCPUs (AMD EPYC), summing to 2.4 min.", "r²SCAN relaxation (4 atoms, 800 k-points, spin-polarised, 5 steps): 17 s on 4 vCPUs (AMD EPYC).", "r²SCAN relaxation, 5 runs (spin-polarised): from 16 s (8 atoms, 384 k-points, 5 steps) to 33 s (16 atoms, 192 k-points, 5 steps) on 16 vCPUs (AMD EPYC), summing to 2.2 min.", "r²SCAN single point with band energies (4 atoms, 3,888 k-points, bands at 336 k-points, spin-polarised): 21 s on 16 vCPUs (AMD EPYC).", "r²SCAN single point with density of states (4 atoms, 3,456 k-points, spin-polarised): 12 s on 16 vCPUs (AMD EPYC).", "r²SCAN+SOC single point with density of states (4 atoms, 3,456 k-points): 39 s on 16 vCPUs (AMD EPYC).", "Together these used 1.7 vCPU-hours."]}}